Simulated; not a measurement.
{"formula": "Bi2Te2S", "space_group": "R3m", "property": "effective masses", "method": {"name": "r²SCAN+rVV10 without spin–orbit coupling or phonons, as the bare bands' conductivity masses, averaged over each edge's carriers at 300 K", "program": "The DFT code and BoltzTraP2 26.3.1", "known_error": "In our tests on two lead chalcogenides, of whose gaps spin–orbit coupling takes much, masses without it were about four times the measured ones or more."}, "notes": ["A carrier's mass is the harmonic mean over directions.", "The distance to the next band is the least at one k-point, among the states within 0.1 eV of the edge.", "Coordinates of k are in the reciprocal axes of the conventional cell.", "The remaining notes are on the crystal's structure and ground state.", "Without spin–orbit coupling, the gap in r²SCAN+rVV10 of a compound of Pb, Bi or Po can be far wider than the real one, as it is in PbTe and Bi₂Te₃.", "With spin–orbit coupling a gap in r²SCAN+rVV10 is usually too narrow, so it needn't be nearer the real one than the gap without."], "caution": "Some of these results are doubtful; see the notes after them.", "values": {"electron_mass_mₑ": 0.25, "electron_masses_by_direction_mₑ": {"in the ab plane": 0.19, "along c": 0.62}, "electron_density_of_states_mass_mₑ": 0.62, "effective_density_of_conduction_states_at_300_K_per_cm3": 1.2e+19, "conduction_bottom_at": "Γ", "distance_to_the_next_conduction_band_eV": 0.34, "hole_mass_mₑ": 0.58, "hole_masses_by_direction_mₑ": {"in the ab plane": 0.5, "along c": 0.82}, "hole_density_of_states_mass_mₑ": 1.6, "effective_density_of_valence_states_at_300_K_per_cm3": 5.1e+19, "valence_top_at": "near k = (0, 0.07, 1.2)", "distance_to_the_next_valence_band_eV": 0.48}, "structure": {"cell": {"a": 4.272, "c": 30.088}, "sites": [["Bi", "3a", 0, 0, 0], ["Bi", "3a", 0, 0, 0.1934], ["Te", "3a", 0, 0, 0.3917], ["Te", "3a", 0, 0, 0.5951], ["S", "3a", 0, 0, 0.8171]], "relaxed_in": "r²SCAN+rVV10", "starting_structure": "a calculated one from the Alexandria database"}, "ground_state": {"method": "r²SCAN+rVV10", "program": "dft", "energy_above_hull_meV_per_atom": 51, "magnetic_order": "none"}, "notes_on_the_results": {"notes": ["Spin–orbit coupling, which is left out, takes much of HSE06's gap, so the real masses may be far from these, and even several times lighter.", "Spin–orbit coupling may invert these bands, which would make these masses false.", "The remaining notes are on the crystal's structure and ground state.", "The crystal lies 51 meV per atom above another structure of this formula, a measured one (COD 9012420) in space group R-3m."]}, "run_times": {"this_property": ["r²SCAN+rVV10 single point with band energies, 2 runs (5 atoms, 64 k-points): 5 s (bands at 1 k-point) and 9 s (bands at 49 k-points) on 4 vCPUs (AMD EPYC).", "r²SCAN+rVV10 single point with band energies, 5 runs (5 atoms, 64 k-points): from 10 s (bands at 258 k-points) to 13 s (bands at 263 k-points) on 16 vCPUs (AMD EPYC), summing to 56 s.", "BoltzTraP2, band interpolation and Boltzmann transport (5 atoms, 4 bands, 810 irreducible k-points): 35 s on 4 vCPUs (Intel Xeon).", "Together these used 18 vCPU-minutes."]}}